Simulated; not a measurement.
{"formula": "MgCr2S4", "space_group": "Fd-3m", "property": "magnetocrystalline anisotropy and orbital moments", "method": {"name": "r²SCAN with spin–orbit coupling, by second variation with a local stand-in for r²SCAN's exchange–correlation kernel in the spins' response", "program": "dft", "known_error": "We haven't tested its orbital moments against measurements."}, "notes": ["The crystal and its order are cubic, so to second order in the coupling no direction is favoured. The fourth-order constant that is left isn't calculated.", "Orbital moments are means over a site's atoms, within atomic spheres, in second variation, and positive where parallel to the atom's spin.", "The finest k-mesh has 64 points, with 148 empty bands and a smearing of 0.05 eV.", "The remaining notes are on the crystal's structure and ground state.", "r²SCAN can choose the wrong magnetic order, or give one to a crystal that really has none."], "caution": "The crystal's structure or ground state is in some doubt; see the notes after the results.", "structure": {"origin_choice": 2, "cell": {"a": 10.179}, "sites": [["Mg", "8a", 0.125, 0.125, 0.125], ["Cr", "16d", 0.5, 0.5, 0.5], ["S", "32e", 0.2626, 0.2626, 0.2626]], "relaxed_in": "r²SCAN", "starting_structure": "a calculated one from the Materials Project"}, "values": {"anisotropy_constant_MJ_per_m3": null, "spin_magnetisation_T": 0.53, "orbital_moments_μB": {"spins along a": {"Cr": -0.019}}}, "ground_state": {"method": "r²SCAN", "program": "dft", "energy_above_hull_meV_per_atom": 0, "magnetic_order": "ferromagnetic"}, "notes_on_the_results": {"notes": ["Spin–orbit coupling is added to the collinear state by second variation. In r²SCAN the spin moments within atomic spheres are Cr 2.80, S −0.07 μB. Without spin–orbit coupling, and on a rough k-mesh, the gap is about 1.7 eV.", "The remaining notes are on the crystal's structure and ground state.", "Without a U, the gap in r²SCAN of a compound with moments on an open d shell can be several times too narrow."]}, "run_times": {"this_property": ["r²SCAN single point with force-theorem magnetic anisotropy (14 atoms, 4×4×4 k-mesh, spin-polarised): 31 s on 4 vCPUs (AMD EPYC)."]}}